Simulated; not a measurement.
{"formula": "MgZn7Se8", "space_group": "F-43m", "property": "a dopant's or impurity's charge states, levels and formation energy", "of": {"defect": "Ba on Mg's site"}, "series": ["Guests on Mg's site in MgZn7Se8 (F-43m)", "Ba on Mg's site in different crystals"], "results": {"r²SCAN": {"method": {"name": "r²SCAN supercell at one k-point, searched from several starting structures in PBEsol, corrected for its size, and set against HSE06's band edges, with the energies of the states that are stable or nearly so from a larger supercell of 128 atoms", "program": "VASP 6.6.1 for the supercells and the alignment of the band edges, and our DFT code for the host's permittivities, gap in HSE06 and competing phases, with our own scripts for the search, the relaxations and the size correction", "known_error": "As it's run here, against 16 measured levels of s and p elements on a site (12 in Si or Ge), this method was 0.09 eV off on average, or 7% of the gap (34% at worst), where guessing mid-gap is 31% off. That passed our mark. It gave no value for 2 more. The tests of the method as it's run here weren't blind: the calculation, and our rules for which values count, were refined after results on those cases had been seen, though nothing was fitted to them. Localised holes have come out as much as 0.8 eV too deep, which for Zn in Ga₂O₃ was 108% of the measured depth. Formation energies were checked only for 8 interstitial 3d metals in Si, and were 0.43 eV (16%) from measured ones on average, and mostly too low.", "formation_energies": "They are VASP's, all raised by 0.01 eV, which is our DFT code's difference from it on single points at a charge of 0, each with its own elements. That is because VASP's PAW files here are lighter."}, "values": {"host_band_gap_in_HSE06_eV": 2.5, "stable_charges": [1, 0], "transition_levels": [{"charges": "+1/0", "rests_on": "the carrier's orbital in the distorted cell without it, which avoids self-interaction", "above_valence_band_eV": 0.44, "below_conduction_band_eV": 2.05, "kind": "hole localised at the defect"}], "formation_energy_with_fermi_level_at_valence_band_top_eV": {"+2": 2.5, "+1": 2.06, "0": 2.51}, "formation_energy_with_fermi_level_in_mid_gap_eV": 2.51, "growth_for_these_energies": {"favours_the_defect": "most", "chemical_potentials_from_elements_at_0_K_eV": {"Ba": -4.69, "Mg": -2.86}, "in_equilibrium_with": ["the phases into which the crystal would decompose, in its place", "solid ZnSe from the Materials Project", "solid MgSe from the Materials Project", "solid Ba₂ZnSe₃ from the Materials Project"]}, "unpaired_electrons": {"+1": 1, "0": 0}}, "bader_charges": {"method": "Bader's partition of r²SCAN's density in our DFT code, on VASP's structures and spins, in units of e. They are usually much smaller than formal charges.", "by_the_cell's_charge": {"0": {"guest": 1.4, "atom_that_it_replaces": 1.64, "nearest_neighbours": [{"element": "Zn", "count": 3, "mean_charge": 0.81, "in_the_perfect_crystal": 0.84}, {"element": "Se", "count": 4, "mean_charge": -0.95, "in_the_perfect_crystal": -1.04}]}}}, "second_code": {"method": "Our DFT code repeated the stable states in r²SCAN as single points on VASP's structures and spins, with its own PAW files and its own energies of the elements. It then searched each for a lower electronic state, with the spin free and the atoms held. The structures, the band edges, any change in a larger supercell and any hydrogen-like estimate are taken from the first calculation, so those aren't checked. For a localised carrier only the closed shell at its structure was repeated, since its energy is taken from that.", "levels_above_valence_band": {"(+1/0)": {"VASP_eV": 0.44, "dft_eV": 0.44, "difference_as_percent_of_the_gap": -0.1}}, "formation_energy_from_the_elements_in_mid_gap": {"VASP_eV": 0.67, "dft_eV": 0.68, "difference_as_percent": 1.9}, "search_by_charge": {"0": "It found no state more than 0.05 eV lower."}}}, "HSE06": {"method": {"name": "HSE06 supercell at one k-point, with the atoms relaxed from where r²SCAN left them after a search in PBEsol, and corrected for its size, with r²SCAN's changes of energy in a larger supercell of 128 atoms", "program": "Our DFT code, after the semilocal runs in VASP 6.6.1, with our own scripts for the search, the relaxations and the size correction", "known_error": "As it's run here, against 18 measured levels of s and p elements on a site (13 in Si or Ge), this method was 0.08 eV off on average, or 9% of the gap (36% at worst), and mostly too high, where guessing mid-gap is 32% off. That passed our mark. The tests of the method as it's run here weren't blind: the calculation, and our rules for which values count, were refined after results on those cases had been seen, though nothing was fitted to them. It usually binds a localised hole less deeply than the study in r²SCAN does."}, "values": {"stable_charges": null, "transition_levels": null}}, "DD-RSH-CAM": {"method": {"name": "DD-RSH-CAM supercell at one k-point, with the atoms relaxed from where r²SCAN left them after a search in PBEsol, and corrected for its size, with r²SCAN's changes of energy in a larger supercell of 128 atoms", "program": "Our DFT code, after the semilocal runs in VASP 6.6.1, with our own scripts for the search, the relaxations and the size correction", "known_error": "As it's run here, against 16 measured levels of s and p elements on a site (13 in Si or Ge), this method was 0.10 eV off on average, or 10% of the gap (42% at worst), and mostly too high, where guessing mid-gap is 31% off. That passed our mark. It gave no value for 2 more. The tests of the method as it's run here weren't blind: the calculation, and our rules for which values count, were refined after results on those cases had been seen, though nothing was fitted to them. Localised holes have come out over 1 eV too deep, which for Li in MgO is over 150% of the measured depth."}, "values": {"host_band_gap_eV": 3.2, "stable_charges": [2, 1, 0], "transition_levels": [{"charges": "+2/+1", "above_valence_band_eV": 0.13, "below_conduction_band_eV": 3.07}, {"charges": "+1/0", "above_valence_band_eV": 0.53, "below_conduction_band_eV": 2.67}], "capture_of_a_carrier": {"charge_before": 1, "captures": "electron", "zero_phonon_line_eV": 2.67, "relaxation_energy_eV": 0.4, "mean_phonon_energy_meV": 17, "huang_rhys_factor": null, "classical_barrier_to_nonradiative_capture_eV": 3.19, "emission_peak_if_radiative_eV": 2.27, "emission_width_at_300_K_eV": 0.35}}}}, "agreement": "The functionals r²SCAN and DD-RSH-CAM agree that this defect can turn positive (a donor level), but not on its charges: in r²SCAN it is stable at a charge of +1 and 0; in DD-RSH-CAM at +2, +1 and 0. A level counts here however deep it is, and needn't dope the crystal. The defect has no settled list of charges in HSE06. The one level that can be compared is (+1/0): r²SCAN and DD-RSH-CAM put it 18% and 17% of the way up their gaps, and differ by 1% of the gap. Levels that aren't settled in HSE06 are left out of this comparison, and may differ more. These results aren't independent: the hybrids start from r²SCAN's structures and spins, or from each other's, and try no other charge, and r²SCAN takes HSE06's band edges.", "formation_energy_from_the_elements_in_mid_gap": {"about": "The guest comes from its element at 0 K, and any atom that it replaces returns to its own, so no compound limits their chemical potentials. The Fermi level is in the middle of HSE06's gap, and each method has its own lowest charge there. The elements have r²SCAN's structures and magnetic orders in each method, but for weak moments and moves worth under 0.05 eV, and any change that r²SCAN found in a larger supercell is added in each. Unless it's noted otherwise, the r²SCAN and rev-vdW-DF2 values are VASP's, shifted by our DFT code's difference from it on single points in r²SCAN. The HSE06 value comes from the same code and supercells as its levels, with no dispersion forces. The rev-vdW-DF2 value comes from single points in VASP on r²SCAN's structures and spins, at each charge within 0.5 eV of the lowest in r²SCAN. HSE06's and rev-vdW-DF2's formation energies haven't been checked against measurements.", "r²SCAN": {"program": "VASP, shifted towards our DFT code", "charge": 0, "energy_eV": 0.68}, "HSE06": {"no_value": "It isn't settled in this method."}, "rev-vdW-DF2": {"program": "VASP, shifted towards our DFT code", "charge": 0, "energy_eV": 0.73}, "agreement": {"on_the_sign": "they agree", "spread_eV": 0.05, "spread_as_percent_of_the_mean_size": 7}}, "explaining_quantities": {"about": "These are for the first supercell, and the charges that came out stable, except those whose energy is only an estimate. Each functional relaxes from the last one's structure, and stops once it's predicted to gain under 8 meV more (16 in r²SCAN, after its first step), so distances may be a few hundredths of an Å off its own minimum, or still the last one's. One k-point can split bonds that should be equal, by as much as 6% for a soft centre in a narrow gap, and so a splitting of that size doesn't show a real distortion. A guest's move off its site may be false too. Orbitals are Kohn–Sham ones at the supercell's one k-point, which misses the band edges, and count from that functional's own valence-band top with no correction for the cell's charge, so they aren't transition levels. The nearest atoms needn't all be bonded.", "host_band_edges_on_r²SCAN's_structure_with_the_mean_potentials_aligned": {"r²SCAN": {"valence_band_top_eV": 0.0, "conduction_band_bottom_eV": 1.95}, "HSE06": {"valence_band_top_eV": -0.34, "conduction_band_bottom_eV": 2.16}}, "host_static_permittivity_in_r²SCAN_principal_values": [9.2, 9.2, 9.2], "r²SCAN": {"moments_and_shares": "within VASP's atomic spheres", "nearest_atoms_of_the_replaced_atom_Å": {"Se": [2.52, 2.52, 2.52, 2.52]}, "by_charge": {"+1": {"nearest_atoms_Å": {"Se": [2.9, 2.9, 3.05, 3.11], "Zn": [3.6, 3.6]}, "guest_off_its_site_Å": 0.9, "largest_move_of_a_host_atom_Å": 0.78, "percent_of_the_trapped_carrier_on_the_guest": 6}, "0": {"nearest_atoms_Å": {"Se": [2.96, 2.96, 2.96, 3.2], "Zn": [3.54, 3.55, 3.55]}, "guest_off_its_site_Å": 0.86, "largest_move_of_a_host_atom_Å": 0.6, "the_cell's_moment_μB": 0, "highest_filled_orbital": {"eV": 0.09, "percent_on_the_guest": 4}, "lowest_empty_orbital": {"eV": 2.71, "percent_on_the_guest": 0}}}}, "HSE06": {"moments_and_shares": "Hirshfeld's and Voronoi's, in our DFT code", "nearest_atoms_of_the_replaced_atom_Å": {"Se": [2.52, 2.52, 2.52, 2.52]}, "by_charge": {"+2": {"is_settled": false, "nearest_atoms_Å": {"Se": [2.98, 2.98, 2.98, 3.31, 3.32, 3.39, 3.66], "Zn": [3.29, 3.34, 3.35]}, "guest_off_its_site_Å": 1.65, "largest_move_of_a_host_atom_Å": 1.22, "the_cell's_moment_μB": 0, "highest_filled_orbital": {"eV": -0.16, "percent_on_the_guest": 1}, "lowest_empty_orbital": {"eV": 2.75, "percent_on_the_guest": 2}}, "0": {"is_settled": false, "nearest_atoms_Å": {"Se": [2.92, 2.93, 2.93, 3.14], "Zn": [3.56, 3.57, 3.57]}, "guest_off_its_site_Å": 0.82, "largest_move_of_a_host_atom_Å": 0.56, "the_cell's_moment_μB": 0, "highest_filled_orbital": {"eV": 0.04, "percent_on_the_guest": 5}, "lowest_empty_orbital": {"eV": 3.28, "percent_on_the_guest": 0}}}}, "DD-RSH-CAM": {"moments_and_shares": "Hirshfeld's and Voronoi's, in our DFT code", "nearest_atoms_of_the_replaced_atom_Å": {"Se": [2.51, 2.51, 2.51, 2.51]}, "by_charge": {"+2": {"nearest_atoms_Å": {"Se": [2.98, 2.98, 2.98, 3.3, 3.31, 3.36, 3.65], "Zn": [3.31, 3.35, 3.36]}, "guest_off_its_site_Å": 1.65, "largest_move_of_a_host_atom_Å": 1.22, "the_cell's_moment_μB": 0, "highest_filled_orbital": {"eV": -0.13, "percent_on_the_guest": 2}, "lowest_empty_orbital": {"eV": 3.29, "percent_on_the_guest": 2}}, "+1": {"nearest_atoms_Å": {"Se": [2.91, 2.92, 3.01, 3.07], "Zn": [3.62, 3.62]}, "guest_off_its_site_Å": 0.9, "largest_move_of_a_host_atom_Å": 0.8, "the_cell's_moment_μB": 1, "moment_on_the_guest_μB": 0.06, "highest_filled_orbital": {"eV": -0.07, "percent_on_the_guest": 3}, "lowest_empty_orbital": {"eV": 1.17, "percent_on_the_guest": 6}}, "0": {"nearest_atoms_Å": {"Se": [2.92, 2.93, 2.93, 3.14], "Zn": [3.56, 3.57, 3.57]}, "guest_off_its_site_Å": 0.84, "largest_move_of_a_host_atom_Å": 0.58, "the_cell's_moment_μB": 0, "highest_filled_orbital": {"eV": 0.08, "percent_on_the_guest": 6}, "lowest_empty_orbital": {"eV": 3.97, "percent_on_the_guest": 1}}}}}, "structure": {"host": {"relaxed_in": "r²SCAN", "relaxed_by": "our DFT code", "cell": {"a": 11.404}, "sites": [["Mg", "4a", 0, 0, 0], ["Zn", "4b", 0.5, 0.5, 0.5], ["Zn", "24g", 0.0001, 0.25, 0.25], ["Se", "16e", 0.128, 0.128, 0.128], ["Se", "16e", 0.6251, 0.6251, 0.6251]], "starting_structure": "an ordered model of a disordered alloy, made by putting other elements into a structure from the Materials Project or the Crystallography Open Database and relaxing it with the learned potential PET-OMat"}, "defect_in_r²SCAN": {"supercell_vectors_Å": [[0.0, 11.404, 0.0], [-11.404, 0.0, 0.0], [0.0, 0.0, 11.404]], "the_16_nearest_atoms_from_the_guest_by_charge_Å": {"+1": [["Se", 0.89, 1.83, 2.07], ["Se", 0.87, -2.08, -1.83], ["Se", -2.39, 1.32, -1.35], ["Se", -2.25, -1.52, 1.5], ["Zn", 2.09, -0.19, -2.92], ["Zn", 2.1, 2.92, 0.16], ["Se", 3.3, 1.26, -1.27], ["Zn", 2.06, -0.1, 3.15], ["Zn", 2.04, -3.16, 0.08], ["Se", 3.29, -1.53, 1.51], ["Zn", -0.96, 2.7, -2.73], ["Zn", -0.92, -2.95, 2.93], ["Se", 0.53, 4.12, -1.3], ["Se", 0.54, 1.27, -4.14], ["Zn", -1.04, 2.87, 3.14], ["Zn", -1.04, -3.16, -2.89]], "0": [["Se", 1.27, -2.35, -1.27], ["Se", 1.26, 1.27, 2.36], ["Se", -2.36, 1.27, -1.26], ["Se", -1.85, -1.84, 1.85], ["Zn", 2.47, -0.59, -2.47], ["Zn", -0.6, 2.48, -2.46], ["Zn", 2.46, 2.48, 0.6], ["Se", 3.72, 0.92, -0.91], ["Se", 0.91, 0.92, -3.72], ["Se", 0.91, 3.73, -0.91], ["Zn", -0.52, -3.46, -2.44], ["Zn", 2.44, -3.46, 0.52], ["Zn", -3.47, -0.51, -2.44], ["Zn", 2.44, -0.51, 3.47], ["Zn", -0.52, 2.45, 3.47], ["Zn", -3.47, 2.45, 0.52]]}}}, "notes": {"on all the methods": ["Charges from +2 to −2 were calculated, in a supercell of 64 atoms whose images lie 11.4 Å apart. There, at one mean-value k-point, away from Γ, VASP relaxed 51 defect structures with PBEsol, and then, with r²SCAN, the best at each charge that the defect held. A relaxation stops, often at its first step in the second functional, once it is predicted to gain under 4 meV more in the first or 8 meV in the second (16 after its first step), and that gain is counted. One that runs out of steps may have up to 50 meV left. The size correction (after Kumagai and Oba) uses a static permittivity of 9.2. Of the structures in PBEsol, 28 began from random distortions, at charges of +2, +1 and 0. Where PBEsol left other forms near the best there, the lowest few were relaxed in r²SCAN too. Last, five in PBEsol began from the best structure of a nearby charge. That stage found no clearly lower state that is counted. Since the first supercell's size can decide between close structures, three more of them, at a charge of 0, were relaxed in r²SCAN in a larger one too. No clearly lower state came of that.", "An electron that might trap itself beside it wasn't sought.", "Every value leaves out spin–orbit coupling, which in r²SCAN narrows the host's gap by 0.12 eV (6%).", "The host was relaxed with its symmetry kept. On a coarser k-mesh that both codes took, VASP's gap with the supercell's PAW files differs from our DFT code's in HSE06 by −0.019 eV (−0.7%), and in DD-RSH-CAM by −0.023 eV (−0.7%).", "DD-RSH-CAM's share of exact exchange comes from the electronic permittivity in r²SCAN, and wasn't made self-consistent. Fitted to the screening in the random-phase approximation on r²SCAN's bands, its inverse range is 1.22 Å⁻¹.", "The search can still miss a lower structure. In 91 settled defects of a random sample, twelve further random starting structures at each charge that they held lowered the least energy at some Fermi level by over 0.1 eV in 11, in r²SCAN's first supercell. The median of those falls was 0.4 eV (17% of the gap), and the largest 1.9 eV. Counting unstable charges too, 27 of 424 states fell by over 0.1 eV. This record's values include no such further random structures.", "To scale any error here, 0.1 eV is 4% of this crystal's gap in HSE06. The tests and other runs of ours that the methods' notes cite mostly used earlier builds of the programs."], "on r²SCAN": ["Aligned by the mean electrostatic potential, HSE06's valence-band top lies 0.34 eV below r²SCAN's, and its conduction-band bottom 0.20 eV above r²SCAN's, whose gap is 1.95 eV with the supercell's settings. Unless it is said below, a deep level stays put while those edges move, so its depth changes by that edge's shift.", "With r²SCAN, VASP also relaxed the states that are stable or nearly so in a larger supercell, of 128 atoms whose images lie 16.1 Å apart, and corrected them likewise. That changed their energies by +0.01 eV at +1 with the hole trapped and +0.06 eV at 0. The results include those changes, while the structures and the relaxation that follows a capture are the first cell's. Any other charge takes the change of the nearest one that was repeated without a trapped carrier. Counting from the valence-band top, the first cell alone gave (+1/0) at 0.39 eV.", "At the level (+1/0) the hole is localised on and around one Se (one with 1 Ba and 3 Zn neighbours). Its energy is taken from the orbital that it empties, in the distorted cell with that orbital filled, since r²SCAN would spread it out, and moves with the valence-band top from r²SCAN to HSE06.", "At a charge of 0, it has 4 Se at 2.96 to 3.20 Å and 3 Zn at 3.54 Å, where Mg had 4 Se at 2.53 Å, and lies 0.9 Å off the site. At a charge of +1 the defect has the localised hole. 29% of its orbital is on one Se, with 45% in all on three more Se and 6% on one Ba, up to 7.3 Å away. The first Se's 3 bonds to Zn, of 2.41 to 2.44 Å, lengthen by between 0.03 and 0.08 Å, and its bond to Ba, of 2.96 Å, shortens by 0.06 Å. The Se moves 0.24 Å relative to those neighbours.", "At a charge of +2 it or the atoms near it can rearrange, but the best such structure that was found misses being stable by 0.43 eV where it comes nearest: it has 6 Se at 2.98 to 3.40 Å and 3 Zn at 3.29 to 3.35 Å, where Mg had 4 Se at 2.53 Å, and lies 1.6 Å off the site, and 2 Se atoms have moved 1.1 to 1.2 Å off their sites, and two Se have formed a bond of 2.42 Å.", "These energies put the crystal 8 meV per atom above its competing phases of other formulas, which is within the functional's error, so it is taken as level with them, which narrows the chemical potentials' range or fixes them.", "The following capture's numbers are only for information, and aren't settled, since the carrier is loosely trapped, and in an earlier test in GaN such a one's emission came out 0.8 eV too low, or 23% of its gap. At a charge of +1 the defect can capture an electron from the conduction-band bottom, which frees 2.05 eV. The atoms then move, by 10.2 amu^½ Å in mass-weighted distance, and give 0.36 eV to phonons, so the emission peaks at 1.69 eV. Of that relaxation, 0.07 eV is the correction for the cell's size, mostly for the ions' polarisation beyond it. The motion and its forces are only those within the cell. By the forces that set off that motion, the phonons' mean energy is 16 meV, and so the Huang–Rhys factor is 23. That makes the band 0.18 eV wide at half its height in the cold, and 0.33 eV at 300 K. The two states' parabolas cross 2.0 eV up, which is the classical barrier to capture without light. Any error in HSE06's gap passes into these energies.", "The supercell's shape and volume were held, and the strain around this Ba reaches its images, so the formation energies may be too high or too low.", "In GaN, two holes that spread as far over their neighbours as this one still came out about 0.2 eV too deep, or 6% of its gap, in the larger supercell. HSE06 often makes so wide a gap too narrow, by a few tenths of an eV or, in the widest, by over 2 eV, so levels may lie further from one edge or both than is given, and one just inside the true gap may be missed. The edges' error also passes into the formation energies of charged states, and of those with a shallow or localised carrier.", "The chemical potentials rest on energies at 0 K in r²SCAN, by our DFT code, of the elements, the host and any competing phases, each relaxed within its symmetry and searched for lower magnetic states in small cells. Those phases were picked from lists of known and predicted crystals by earlier calculations and learned potentials' estimates, so one may have been missed. Unmeasured cells that seem to be only the host with a little of the guest weren't counted.", "The formation energy depends only on the difference between the two chemical potentials, and other pairs may give the same.", "Only the nearest neighbours are listed, so longer bonds may be left out."], "on HSE06": ["Our DFT code then relaxed the perfect cell and four of the defect's structures in HSE06, on the same lattice. The perfect cell's atoms hardly moved. The valence-band top and the gap of 2.50 eV are HSE06's by our DFT code for the crystal's own cell, whose atoms were relaxed likewise, but on a k-mesh and with its symmetry kept. That hardly changed the gap.", "At each structure's end our DFT code searched for a lower electronic state, with the net spin free. The atoms were held in that search, so it can miss a state that is lower only once they have moved. For the states that count it found none more than 0.03 eV lower.", "With r²SCAN, VASP also relaxed the states that are stable or nearly so in a larger supercell, of 128 atoms whose images lie 16.1 Å apart, and corrected them likewise. That changed their energies by +0.01 eV at +1 and +0.06 eV at 0. HSE06 wasn't run in that cell, and its energies at those charges are given the same changes. Any other charge takes the change of the nearest one that was repeated without a trapped carrier. Where its own hole is spread and not trapped, that state takes the change of the one without it.", "Its levels in HSE06 aren't settled, since the study in r²SCAN, with self-interaction taken out, traps a hole on it, and the hybrid binds it less than that study does, and by under 0.6 eV if at all, starting from a structure from that study.", "Counting from the valence-band top, the study from r²SCAN's energies, in the same gap, has (+1/0) at 0.44 eV. That study's energy at a charge of +1 isn't plain r²SCAN's, whose self-interaction tends to spread a carrier. The trapped hole's energy is taken from its orbital, as calculated in the same structure without that carrier.", "These further numbers aren't settled. By HSE06's own states, at +2, +1 and 0, (+1/0) lies 0.20 eV above the valence-band top. The energy of so spread a hole depends on the cell. At its one k-point, the perfect crystal's highest filled level lies 0.13 eV below the valence-band top, and the hole gains up to 0.09 eV by exchange with itself."], "on DD-RSH-CAM": ["Our DFT code then relaxed the perfect cell and four of the defect's structures in DD-RSH-CAM, on the same lattice. The perfect cell's atoms moved by up to 0.01 Å, which gained 0.02 eV, and the defect's structures were given the same moves beforehand. The valence-band top and the gap of 3.20 eV are DD-RSH-CAM's by our DFT code for the crystal's own cell, whose atoms were relaxed likewise, but on a k-mesh and with its symmetry kept. That hardly changed the gap. DD-RSH-CAM's share of exact exchange falls from 100% at short range to 16% at long range, which is the inverse of the crystal's electronic permittivity, and is half way between at 0.4 Å.", "At each structure's end our DFT code searched for a lower electronic state, with the net spin free. The atoms were held in that search, so it can miss a state that is lower only once they have moved. For the states that count it found none more than 0.03 eV lower.", "With r²SCAN, VASP also relaxed the states that are stable or nearly so in a larger supercell, of 128 atoms whose images lie 16.1 Å apart, and corrected them likewise. That changed their energies by +0.01 eV at +1 and +0.06 eV at 0. DD-RSH-CAM wasn't run in that cell, and its energies at those charges are given the same changes. Any other charge takes the change of the nearest one that was repeated without a trapped carrier. Where its own hole is spread and not trapped, that state takes the change of the one without it.", "As the Fermi level rises through the gap, the defect's charge goes from +2 to +1, then 0. (+2/+1) lies 0.13 eV above the valence-band top and 3.07 eV below the conduction-band bottom. (+1/0) lies 0.53 eV above the valence-band top and 2.67 eV below the conduction-band bottom. No negative state was found to be stable in the gap.", "Counting from the valence-band top, the study from r²SCAN's energies, in HSE06's gap of 2.5 eV, has (+1/0) at 0.44 eV. That puts (+1/0) 2.05 eV below HSE06's conduction-band bottom. That study's energy at a charge of +1 isn't plain r²SCAN's, whose self-interaction tends to spread a carrier. The trapped hole's energy is taken from its orbital, as calculated in the same structure without that carrier.", "At a charge of 0, it has 4 Se at 2.92 to 3.14 Å and 3 Zn at 3.56 Å, where Mg had 4 Se at 2.52 Å, and lies 0.8 Å off the site. At a charge of +1, with one unpaired electron and 57% of the atoms' spin on two Se, it has 4 Se at 2.91 to 3.07 Å, where Mg had 4 Se at 2.52 Å, and lies 0.9 Å off the site, and 2 Se atoms have moved 0.8 Å away from the defect's site. At a charge of +2, it has 6 Se at 2.98 to 3.36 Å and 3 Zn at 3.31 to 3.36 Å, where Mg had 4 Se at 2.52 Å, and lies 1.7 Å off the site, and 2 Se atoms have moved 1.1 to 1.2 Å off their sites, and two Se have formed a bond of 2.37 Å.", "The defect's own relaxation in DD-RSH-CAM gained 0.03 eV at +2, 0.03 eV at +1 and 0.02 eV at 0. With self-interaction taken out, the study in r²SCAN traps a hole 0.44 eV from the valence-band top, at a charge of +1. Methods can differ by half an eV or more on such a carrier, even on one structure.", "At a charge of +1 the defect can capture an electron from the conduction-band bottom, which frees 2.67 eV. The atoms then move, by 11.1 amu^½ Å in mass-weighted distance, and give 0.40 eV to phonons, so the emission peaks at 2.27 eV. Of that relaxation, 0.07 eV is the correction for the cell's size, mostly for the ions' polarisation beyond it. The motion and its forces are only those within the cell. By the forces that set off that motion, the phonons' mean energy is 17 meV. That makes the band 0.19 eV wide at half its height in the cold, and 0.35 eV at 300 K. The two states' parabolas cross 3.2 eV up, which is the classical barrier to capture without light. Any error in DD-RSH-CAM's gap passes into these energies. Stiff modes rule the phonons' mean energy, and far softer ones the atoms' motion, so that Huang–Rhys factor can't be trusted. This hybrid's light, as it's calculated here, wasn't checked against measurement.", "That near the valence-band top, and at so high a charge, (+2/+1) may not lie in the gap at all, given the error of the correction for the cell's size.", "This Ba has no valence electron left to give once the defect's charge is 0, so at +2 the further holes are on the host's atoms.", "Only the nearest neighbours are listed, so longer bonds may be left out."]}, "run_times": ["HSE06 single point, with a search for lower states, in our DFT code (64 atoms): 235 s on 8 vCPUs (AMD EPYC).", "HSE06 relaxation, with a search for lower states, in our DFT code, 5 runs (64 atoms): 91 to 522 s each on 8 vCPUs (AMD EPYC, Intel Xeon).", "HSE06 band edges of the host in our DFT code (16 atoms): 20 s on 16 vCPUs (AMD EPYC).", "HSE06 relaxation of the host's own cell in our DFT code (16 atoms): 105 s on 8 vCPUs (Intel Xeon).", "HSE06 band edges of the host in our DFT code (16 atoms): 64 s on 8 vCPUs (AMD EPYC).", "DD-RSH-CAM single point, with a search for lower states, in our DFT code, 2 runs (64 atoms): 280 to 321 s each on 8 vCPUs (AMD EPYC, Intel Xeon).", "DD-RSH-CAM relaxation, with a search for lower states, in our DFT code, 5 runs (64 atoms): 210 to 1,254 s each on 8 vCPUs (AMD EPYC, Intel Xeon).", "DD-RSH-CAM band edges of the host in our DFT code (16 atoms): 48 s on 16 vCPUs (AMD EPYC).", "DD-RSH-CAM relaxation of the host's own cell in our DFT code (16 atoms): 224 s on 8 vCPUs (Intel Xeon).", "DD-RSH-CAM band edges of the host in our DFT code (16 atoms): 260 s on 8 vCPUs (Intel Xeon).", "r²SCAN single point, with a search for lower states, in our DFT code, 3 runs (64 atoms): 57 to 152 s each on 8 vCPUs (AMD EPYC, Intel Xeon).", "r²SCAN single point of a reference in our DFT code, 2 runs (1 to 2 atoms): 3 to 4 s each on 8 vCPUs (AMD EPYC)."]}